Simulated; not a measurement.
{"fragment": "MoOF2", "formula": "MoOF2", "face": "Mo(321)", "about": "Part of a network of reactions for the thermal atomic layer deposition of Mo on itself. The slab was cut from the crystal at rev-vdW-DF2's lattice (a = 3.149 Å), and is 8.2 Å thick, with its lowest 45% of atoms held. It has narrow (110) terraces, between close-packed steps. In rev-vdW-DF2's tests of this slab with Cl, CO and an adatom, a finer k-mesh than the energies' moved an energy of adsorption by up to 0.02 eV (0.9%), a wider cell (where the site was the same) by 0.010 eV (0.5%), and more held layers by 0.007 eV (0.4%), where the percentages are of those energies' mean size.", "method": "Plane-wave PAW DFT. rev-vdW-DF2 made the structures and vibrations, from starts that learned potentials proposed, and r²SCAN+rVV10, optB88-vdW and RPBE are single points on those structures. optB88-vdW is close kin to rev-vdW-DF2, so their agreement shows little, and RPBE has no dispersion, so it binds large fragments too weakly. A star marks what is adsorbed. Each fragment is alone in its cell on a clean face, where a film that grows is crowded and rough. Energies are electronic, with no zero-point energy unless they say so. The slab is Mo66, with its lowest 30 atoms held, in a cell of 1.11 nm² by 25 Å, with a dipole correction. Its k-mesh is 2×2 shifted for structures and 3×3 for energies, which are extrapolated from a Gaussian smearing of 0.2 eV. Each energy had a search for lower electronic states. rev-vdW-DF2's also tested for a magnet, and the other methods have spin only where it found one. Free molecules and solids were relaxed in rev-vdW-DF2 too, in cells and meshes of their own, and each method has one cutoff for them and the slab. Atoms count as bonded within 1.22 times the sum of their covalent radii plus 0.1 Å, and hollows of different stacking aren't told apart. Wavenumbers are with the slab held still, so by the reduced mass the stretch of a bond to one of its atoms is too low, by up to about half where that atom is much the lighter.", "search": "The learned potential PET-MAD relaxed 112 starts, which were made by docking it at random sites. It then tried 64 changes to the lowest. Another learned potential relaxed 144 more starts. DFT relaxed 5 of the proposed structures.", "known_errors": ["Against 9 binding energies of H, O and small molecules on Ru, Rh and Ir, derived from measurements, the mean absolute error was 0.33 eV (29% of the mean size) in rev-vdW-DF2, 0.49 (43%) in r²SCAN+rVV10, 0.33 (29%) in optB88-vdW and 0.29 (25%) in RPBE. In rev-vdW-DF2, all of them were too strong. RPBE's error is mostly that of NH₃ and two alkanes, which it binds too weakly or not at all. In rev-vdW-DF2, 7 differences between them of over 0.2 eV (0.61 on average) were 25% off, and 100% had the right sign. So rev-vdW-DF2 missed our pass mark (0.2 eV and 25%, with differences under 50% off and 85% right in sign). Trends between faces are barely tested. No measured case had a halogen, a precursor or a large ligand, or was on Mo or a compound.", "In all 26 whole reactions that were checked against tabulated enthalpies (of metal halides, carbonyls and RuO₄), all four methods put the way from the gaseous precursor to the film too far uphill, by a mean 1.6 to 1.9 eV a molecule (47% to 57% of the mean size). Their spread doesn't show this error, and how it's shared among the steps is unknown.", "A random 75 early fragments were searched again, about three times as hard and from another seed. In rev-vdW-DF2 that found a state over 0.1 eV lower (3% of a mean formation energy) in 6 of them, by at most 0.8 eV. The larger ones among them had had about 50 to 65 starts on PET-MAD, where later ones have 112."], "first_starts_that_became_something_else_on_PET-MAD": {"MoOF* + F*": 34}, "adsorption_energy_eV": {"reaction": "MoOF2(g) → MoOF2*", "unpaired_electrons_in_the_gas": 2, "rev-vdW-DF2": -5.5, "r²SCAN+rVV10": -5.78, "optB88-vdW": -5.44, "RPBE": -3.95, "range": "1.83 eV, 35% of their mean size (0.34 eV without RPBE)", "signs": "agree"}, "formation_energy_eV": {"reaction": "Mo(solid) + 2 HF(g) + H2O(g) → MoOF2* + 2 H2(g)", "rev-vdW-DF2": -4.08, "r²SCAN+rVV10": -4.44, "optB88-vdW": -4.36, "RPBE": -3.06, "range": "1.38 eV, 35% of their mean size (0.36 eV without RPBE)", "signs": "agree"}, "desorption": {"about": "Whole, by detailed balance with an ideal gas, assuming that every collision sticks with no barrier, on 15 sites a nm². It may react sooner. The adsorbate's atoms vibrate harmonically on a rigid slab, with imaginary modes and those under 50 cm⁻¹ raised to that, which understates the entropy of what is loosely bound.", "°C": [200, 300, 400], "rev-vdW-DF2_zero_point_change_on_adsorbing_eV": 0.03, "free_energy_of_adsorption_at_10_Pa_eV": {"rev-vdW-DF2": [-4.01, -3.71, -3.41], "r²SCAN+rVV10": [-4.28, -3.98, -3.68], "optB88-vdW": [-3.95, -3.65, -3.35], "RPBE": [-2.46, -2.16, -1.86]}, "log10_rate_constant_per_s": {"rev-vdW-DF2": [-38.9, -28.8, -21.8], "r²SCAN+rVV10": [-41.8, -31.2, -23.8], "optB88-vdW": [-38.3, -28.3, -21.3], "RPBE": [-22.4, -15.2, -10.2], "range": [19.4, 16.0, 13.6], "range_without_RPBE": [3.5, 2.9, 2.5]}}, "in_rev-vdW-DF2": {"bonded": "Mo to 6 Mo; F to 1 Mo (×2); O to 2 Mo", "bonds_to_the_slab_Å": {"Mo1–Mo(s)": [2.47, 2.73, 2.76, 3.01, 3.02, 3.07], "F2–Mo(s)": [2.17], "F3–Mo(s)": [2.13], "O4–Mo(s)": [2.01, 2.08]}, "own_bonds_Å": {"Mo1–F2": 2.11, "Mo1–F3": 2.06, "Mo1–O4": 1.98}, "bader_charge_e": -1.51, "bader_charges_e": {"Mo1": 0.98, "F2": -0.7, "F3": -0.7, "O4": -1.09}, "work_function_eV": {"clean": 4.45, "with_it": 4.65}, "d_band_centre_of_the_bonded_atoms_when_clean_eV": -0.2, "largest_move_of_a_slab_atom_Å": 0.13, "wavenumbers_cm-1": "96 120 133 180 193 228 304 328 358 405 443 525", "poses_and_their_eV_above_it_on_the_structures_mesh": [["Mo to 6 Mo; F to 1 Mo (×2); O to 2 Mo", 0.0], ["Mo to 6 Mo; F to 1 Mo (×2); O to 1 Mo", 0.26], ["Mo to 6 Mo; F to 2 Mo; O to 3 Mo", 0.29]], "structure_Å": "Mo1 0.00 0.00 0.84; F2 -0.37 2.00 1.39; F3 1.85 0.66 1.46; O4 -1.48 -1.16 1.46; Mo(s) -0.81 0.18 -1.49; Mo(s) 1.22 -1.71 -1.40; Mo(s) 0.10 2.63 -0.63; Mo(s) 2.19 0.67 -0.64; Mo(s) -0.77 -2.53 0.06; Mo(s) -2.87 -0.59 0.11"}, "doubts": ["Some of these results are doubtful; see the notes after them."], "notes_on_the_results": {"doubts": ["In DFT 2 of its 5 starts didn't stay whole, and the lowest of those became MoOF* + F*, so this minimum may be a high and short-lived one, whose energy is no guide to how strongly the face binds it."]}, "run_times": ["a search for a fragment's poses with the learned potential PET-MAD (70 atoms): 345 s on 16 vCPUs (AMD EPYC).", "relaxations with a learned potential, and not DFT (70 atoms): 24 s on one shared H100.", "rev-vdW-DF2 relaxation of a slab, 6 runs (66 to 70 atoms): 29 to 394 s each on 16 vCPUs (AMD EPYC, Intel Xeon).", "rev-vdW-DF2 single point on a slab, with a search for lower electronic states, 3 runs (66 to 70 atoms): 16 to 344 s each on 16 vCPUs (AMD EPYC).", "r²SCAN+rVV10 single point on a slab, with a search for lower electronic states, 2 runs (66 to 70 atoms): 117 to 334 s each on 16 vCPUs (AMD EPYC, Intel Xeon).", "optB88-vdW single point on a slab, with a search for lower electronic states, 2 runs (66 to 70 atoms): 36 to 71 s each on 16 vCPUs (AMD EPYC, Intel Xeon).", "RPBE single point on a slab, with a search for lower electronic states, 2 runs (66 to 70 atoms): 34 to 119 s each on 16 vCPUs (AMD EPYC, Intel Xeon).", "rev-vdW-DF2 force constants of an adsorbate by finite differences in the DFT code (70 atoms): 430 s on 16 vCPUs (Intel Xeon)."]}